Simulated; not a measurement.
{"material": "amorphous Dy₀.₉Al₀.₁O₁.₀₉N₀.₂₇ on Si", "family": "amorphous insulators on silicon, germanium and other cubic channels", "design": {"channel": "Si", "host": "Dy", "guest": "Al", "share": 0.1, "nitrogen": 0.2}, "what": "one cell of amorphous Dy₀.₉Al₀.₁O₁.₀₉N₀.₂₇", "formula": "Al4Dy37N11O45", "method": "Quenched from the melt with the learned potential PET-MAD, which also gave the vibrations, and relaxed with its cell in r²SCAN (our DFT code). The gap with vibrations is from one snapshot, so its difference from the gap at rest is noisy. A gap is at Γ. It passes over one filled level for every 20 anions, and up to as many empty ones that are spread over fewer than ten atoms. The optical permittivity is from r²SCAN in VASP.", "check_against_measurements": {"summary": "This method failed its check, against internal photoemission from one group on 12 channels and photoemission from seven groups on silicon. Between channels, a change in the insulator's conduction edge over the channel's valence edge was 0.68 eV off (root mean square), where 0.5 was allowed and predicting no change gives 0.70. A change of insulator was 0.69 eV off for electrons, against 0.64, and 0.87 for holes, against 0.92. Without silica, both were about twice as far off as predicting no change. Against internal photoemission, the conduction edges of insulators other than silica lay 0.5 eV too low on silicon, on average, and 0.5 eV too high on germanium. Barriers for holes were 0.7 eV too high on average, and Al₂O₃'s and HfO₂'s on silicon 0.9 to 2.3 eV too high. Nine of the alloy channels weren't compared, SiGe among them. The channel's gap, which the barrier for electrons subtracts, is unchecked, as are the density, the permittivity and the bonds.", "properties": {}}, "known_limit": "Where our DFT code holds a lanthanide's 4f shell in the core, it uses pslibrary's PAW files with an added f projector. That projector was set by agreement with VASP, so a repeat in VASP isn't wholly independent.", "caveats": ["The learned potential treated Dy as Y. DFT has Dy with its 4f shell in the core, so the edges leave out any 4f levels.", "By our own rule, a cell is partly crystallised if its cations' strongest Bragg peak is over half a perfect crystal's. Glassy ones have 0.15 to 0.4 of it, and some lie between.", "The hybrid's gaps of these glasses can miss those of real films by about 2 eV either way. Silica's is 9.9 eV against a measured 8.9 (Afanas'ev and Stesmans, 2000)."], "quench_ps": 13.8, "partly_crystallised": false, "density_g_cm3": 7.813, "optical_permittivity_zz": 4.29, "gap_ev": {"r2scan": 2.279, "hse06": 3.027, "dielectric_dependent_pbe0": 3.621, "dielectric_dependent_pbe0_with_vibrations": 3.547}, "cations": {"Al": {"anions_around": 4.0, "median_bond_angstrom": 1.81}, "Dy": {"anions_around": 5.784, "median_bond_angstrom": 2.282}}, "largest_force_left_ev_angstrom": 0.04, "structure_from_learned_potential": {"lattice_angstrom": [[11.456, 0.0, 0.0], [0.0, 11.456, 0.0], [0.0, 0.0, 11.456]], "sites_fractional": [["O", 0.5668, 0.2206, 0.473], ["Dy", 0.8444, 0.7344, 0.795], ["O", 0.0646, 0.8772, 0.2222], ["Dy", 0.9068, 0.5053, 0.6018], ["Dy", 0.5377, 0.2052, 0.828], ["O", 0.7927, 0.2021, 0.4284], ["O", 0.1703, 0.678, 0.0933], ["Dy", 0.8687, 0.043, 0.6171], ["O", 0.9591, 0.0318, 0.0821], ["O", 0.1911, 0.3729, 0.8182], ["O", 0.0825, 0.4054, 0.0499], ["O", 0.8523, 0.4748, 0.4217], ["N", 0.8921, 0.0759, 0.8135], ["O", 0.3978, 0.6174, 0.9214], ["Dy", 0.2457, 0.7416, 0.9238], ["Dy", 0.6629, 0.4957, 0.7597], ["O", 0.742, 0.018, 0.2322], ["O", 0.4082, 0.8714, 0.896], ["Dy", 0.1156, 0.7661, 0.6604], ["Dy", 0.5704, 0.0332, 0.564], ["N", 0.6636, 0.669, 0.8535], ["O", 0.723, 0.9215, 0.5019], ["Dy", 0.9868, 0.2495, 0.1045], ["Dy", 0.3379, 0.9745, 0.7443], ["Dy", 0.1704, 0.027, 0.1201], ["O", 0.4812, 0.382, 0.7299], ["N", 0.1555, 0.9067, 0.9662], ["Dy", 0.3629, 0.4486, 0.8542], ["O", 0.9662, 0.9388, 0.4455], ["O", 0.5156, 0.6061, 0.6207], ["O", 0.6569, 0.5403, 0.1548], ["O", 0.2926, 0.7236, 0.717], ["Dy", 0.7054, 0.6982, 0.038], ["Al", 0.7035, 0.2598, 0.5444], ["O", 0.2256, 0.8185, 0.4714], ["Dy", 0.8286, 0.2617, 0.8062], ["Dy", 0.4943, 0.7288, 0.7856], ["O", 0.5244, 0.0112, 0.3558], ["O", 0.2932, 0.0884, 0.4151], ["Dy", 0.0013, 0.7991, 0.0525], ["Dy", 0.2428, 0.2509, 0.3177], ["O", 0.1619, 0.9496, 0.6751], ["N", 0.896, 0.6217, 0.0682], ["O", 0.5412, 0.4617, 0.3938], ["N", 0.3836, 0.2808, 0.9531], ["Dy", 0.9297, 0.0126, 0.2734], ["Dy", 0.9959, 0.5217, 0.928], ["O", 0.3539, 0.3927, 0.1864], ["N", 0.7066, 0.1632, 0.6695], ["O", 0.5283, 0.7113, 0.3822], ["Dy", 0.4695, 0.3709, 0.5413], ["Dy", 0.1946, 0.5019, 0.1669], ["Dy", 0.8721, 0.7833, 0.4963], ["O", 0.2281, 0.1443, 0.7835], ["N", 0.8682, 0.466, 0.7916], ["Dy", 0.1648, 0.2735, 0.6428], ["O", 0.0534, 0.3995, 0.5566], ["Al", 0.2342, 0.2432, 0.9036], ["Dy", 0.6464, 0.1675, 0.2991], ["O", 0.6597, 0.3473, 0.8815], ["Dy", 0.4717, 0.5518, 0.2563], ["O", 0.7734, 0.7076, 0.3456], ["Dy", 0.478, 0.9548, 0.0511], ["Dy", 0.1683, 0.5165, 0.4562], ["O", 0.8281, 0.2316, 0.9971], ["Dy", 0.6441, 0.8573, 0.315], ["Dy", 0.7958, 0.0318, 0.9779], ["Dy", 0.9621, 0.2931, 0.4072], ["Al", 0.4174, 0.267, 0.1103], ["Dy", 0.8397, 0.5419, 0.2427], ["Dy", 0.2178, 0.7772, 0.2789], ["O", 0.3353, 0.9103, 0.214], ["O", 0.8457, 0.3497, 0.2045], ["N", 0.0644, 0.1626, 0.2766], ["Dy", 0.3957, 0.7356, 0.5223], ["Dy", 0.0743, 0.0341, 0.8424], ["O", 0.9287, 0.8503, 0.6708], ["N", 0.288, 0.6019, 0.3255], ["Dy", 0.7047, 0.3648, 0.0668], ["N", 0.3531, 0.1386, 0.1825], ["N", 0.0295, 0.1589, 0.5672], ["O", 0.591, 0.8277, 0.1289], ["O", 0.0319, 0.6472, 0.5338], ["Al", 0.3813, 0.0331, 0.3008], ["O", 0.4503, 0.1111, 0.6898], ["O", 0.1329, 0.1697, 0.9914], ["O", 0.0518, 0.6918, 0.8433], ["O", 0.2838, 0.3519, 0.4997], ["Dy", 0.1348, 0.0103, 0.4914], ["O", 0.4705, 0.8737, 0.6326], ["O", 0.5698, 0.2693, 0.1533], ["Dy", 0.659, 0.5875, 0.4771], ["O", 0.7799, 0.6535, 0.6173], ["O", 0.5962, 0.0643, 0.9553], ["O", 0.8303, 0.8394, 0.9602], ["O", 0.1082, 0.4114, 0.3133], ["O", 0.6935, 0.4097, 0.5842]]}, "structure_after_r2scan": {"lattice_angstrom": [[11.447, 0.138, 0.015], [0.138, 11.475, -0.116], [0.015, -0.116, 11.319]], "sites_fractional": [["O", 0.5628, 0.2225, 0.477], ["Dy", 0.8456, 0.7315, 0.797], ["O", 0.0597, 0.8782, 0.2235], ["Dy", 0.9078, 0.5077, 0.6028], ["Dy", 0.5414, 0.2034, 0.8279], ["O", 0.7899, 0.2017, 0.422], ["O", 0.1727, 0.6757, 0.0919], ["Dy", 0.8699, 0.0415, 0.6198], ["O", 0.9606, 0.0368, 0.0862], ["O", 0.189, 0.3742, 0.8189], ["O", 0.0846, 0.402, 0.0501], ["O", 0.849, 0.4812, 0.4218], ["N", 0.8934, 0.0757, 0.8166], ["O", 0.401, 0.6152, 0.9176], ["Dy", 0.2458, 0.7399, 0.9208], ["Dy", 0.6647, 0.4937, 0.7619], ["O", 0.7388, 0.0159, 0.2286], ["O", 0.4088, 0.8708, 0.8946], ["Dy", 0.1131, 0.77, 0.6583], ["Dy", 0.5691, 0.0323, 0.5631], ["N", 0.664, 0.6697, 0.8532], ["O", 0.7225, 0.92, 0.4992], ["Dy", 0.9876, 0.2491, 0.1048], ["Dy", 0.3371, 0.9705, 0.7422], ["Dy", 0.1685, 0.0248, 0.124], ["O", 0.4844, 0.3793, 0.7298], ["N", 0.1552, 0.9057, 0.966], ["Dy", 0.3623, 0.4455, 0.8527], ["O", 0.9654, 0.9384, 0.4483], ["O", 0.5128, 0.597, 0.6147], ["O", 0.6618, 0.544, 0.1536], ["O", 0.2916, 0.7227, 0.7127], ["Dy", 0.7071, 0.7011, 0.0382], ["Al", 0.7016, 0.2571, 0.5441], ["O", 0.2224, 0.8214, 0.4724], ["Dy", 0.8279, 0.2612, 0.8067], ["Dy", 0.4937, 0.7258, 0.7826], ["O", 0.5225, 0.0101, 0.359], ["O", 0.2909, 0.0922, 0.4185], ["Dy", 0.0021, 0.7998, 0.0513], ["Dy", 0.2425, 0.2524, 0.3193], ["O", 0.1572, 0.9522, 0.6748], ["N", 0.9001, 0.6249, 0.0645], ["O", 0.5484, 0.4591, 0.3862], ["N", 0.3838, 0.2799, 0.953], ["Dy", 0.925, 0.0186, 0.2781], ["Dy", 0.0016, 0.5202, 0.9259], ["O", 0.3529, 0.3896, 0.1899], ["N", 0.7062, 0.1622, 0.6703], ["O", 0.5304, 0.7076, 0.3782], ["Dy", 0.4705, 0.3841, 0.5394], ["Dy", 0.1956, 0.5003, 0.1669], ["Dy", 0.8704, 0.7836, 0.4952], ["O", 0.2283, 0.1449, 0.7824], ["N", 0.8693, 0.4653, 0.7938], ["Dy", 0.1648, 0.2732, 0.6419], ["O", 0.0539, 0.3995, 0.5539], ["Al", 0.2341, 0.2441, 0.9048], ["Dy", 0.6374, 0.1641, 0.2994], ["O", 0.6599, 0.3484, 0.8839], ["Dy", 0.474, 0.5528, 0.2538], ["O", 0.7749, 0.7082, 0.3414], ["Dy", 0.4772, 0.9591, 0.0504], ["Dy", 0.1695, 0.5164, 0.4592], ["O", 0.8279, 0.2321, 0.9987], ["Dy", 0.6429, 0.8547, 0.314], ["Dy", 0.7962, 0.0338, 0.982], ["Dy", 0.9576, 0.2972, 0.4061], ["Al", 0.4185, 0.2648, 0.1111], ["Dy", 0.8442, 0.5448, 0.238], ["Dy", 0.2145, 0.777, 0.2795], ["O", 0.3291, 0.91, 0.2198], ["O", 0.8505, 0.3534, 0.2059], ["N", 0.0654, 0.1638, 0.2797], ["Dy", 0.3935, 0.731, 0.5174], ["Dy", 0.0771, 0.037, 0.8448], ["O", 0.9245, 0.8489, 0.6738], ["N", 0.2915, 0.6028, 0.3312], ["Dy", 0.7044, 0.3645, 0.071], ["N", 0.3593, 0.1354, 0.1827], ["N", 0.0244, 0.1627, 0.569], ["O", 0.5873, 0.8297, 0.1273], ["O", 0.0314, 0.647, 0.5335], ["Al", 0.3794, 0.0321, 0.304], ["O", 0.4517, 0.1033, 0.6968], ["O", 0.1377, 0.1681, 0.9941], ["O", 0.0546, 0.6895, 0.8413], ["O", 0.2848, 0.354, 0.501], ["Dy", 0.1326, 0.0125, 0.4903], ["O", 0.4695, 0.8701, 0.6268], ["O", 0.5701, 0.2699, 0.1531], ["Dy", 0.6652, 0.5838, 0.4717], ["O", 0.7792, 0.6564, 0.6163], ["O", 0.5967, 0.0648, 0.9566], ["O", 0.8296, 0.8412, 0.9623], ["O", 0.1065, 0.4162, 0.3127], ["O", 0.6977, 0.4076, 0.5836]]}, "run_times": ["r²SCAN and HSE06 on the channel's crystal in our DFT code (8 atoms): 26 s on 16 vCPUs (Intel Xeon).", "melt, quench and vibrations of the glass with PET-MAD, 6 runs (97 atoms): 771 to 2,212 s each on 4 vCPUs (AMD EPYC, Intel Xeon).", "r²SCAN relaxation of the glass in our DFT code, 6 runs (97 atoms): 201 to 434 s each on 16 vCPUs (Intel Xeon).", "levels of the glass in our DFT code, once with HSE06 and twice with dielectric-dependent PBE0, 6 runs (97 atoms): 341 to 575 s each on 16 vCPUs (AMD EPYC, Intel Xeon).", "melt and quench of the insulator on the channel with PET-MAD, 10 runs (216 atoms): 539 to 1,076 s each on 16 vCPUs (AMD EPYC, Intel Xeon).", "r²SCAN relaxation of the stack in our DFT code, 10 runs (216 atoms): 137 to 373 s each on 16 vCPUs (AMD EPYC, Intel Xeon)."]}